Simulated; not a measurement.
{"formula": "RbTcF6", "space_group": "R-3m", "property": "refractive index and optical absorption", "method": {"name": "r²SCAN by independent particles, moved to HSE06's gap, without excitons, local fields, phonons or spin–orbit coupling", "program": "dft", "known_error": "We have no test on magnets, and in our tests on 54 other crystals with direct gaps over 1.2 eV, it missed the refractive index measured below the gap by 3% on average."}, "notes": ["The onsets share the error of HSE06's gap. In our one test on a magnet of a 4d or 5d metal HSE06's gap was about 2 eV wider than the measured one, and in 44 magnetic insulators of 3d metals it missed by 0.7 eV on average.", "Coordinates of k are in the reciprocal axes of the conventional cell.", "The remaining notes are on the crystal's structure and ground state.", "r²SCAN can choose the wrong magnetic order, or give one to a crystal that really has none."], "caution": "Some of these results are doubtful; see the notes after them.", "structure": {"cell": {"a": 7.72, "c": 7.607}, "sites": [["Rb", "3a", 0, 0, 0], ["Tc", "3b", 0, 0, 0.5], ["F", "18h", 0.1136, 0.8864, 0.6451]], "relaxed_in": "r²SCAN", "starting_structure": "a calculated one from the Alexandria database"}, "values": {"refractive_index_at_long_wavelengths": 1.63, "electronic_permittivity": 2.65, "refractive_index_at_589_nm": 2.09, "refractive_index_at_589_nm_by_polarisation": {"across c": 2.12, "along c": 2.01}, "birefringence_at_long_wavelengths": 0.065, "birefringence_at_589_nm": 0.402, "abbe_number": null, "onset_of_direct_absorption_at_1_per_μm_eV": 2.04, "onset_above_band_gap_eV": 0.04, "onset_of_direct_absorption_at_10_per_μm_eV": 2.15, "direct_absorption_at_589_nm_per_μm": 3.7, "efficiency_of_an_ideal_solar_cell_0.5_μm_thick_by_direct_absorption_percent": 8.0}, "ground_state": {"method": "r²SCAN", "program": "dft", "energy_above_hull_meV_per_atom": 0, "magnetic_order": "ferromagnetic", "kind_of_order_is_decided_in_this_method": false}, "notes_on_the_results": {"notes": ["Every transition is moved up by 1.66 eV, which makes the least direct gap 2.00 eV, as in HSE06. That is also its band gap.", "The transition across r²SCAN's least direct gap, at the zone-boundary point k = (0.5, 0.5, 0), is forbidden or nearly so: its Kane energy 2|p|²/m is under 0.01 eV. No transition at that point up to 3.0 eV higher has a mean Kane energy of 1 eV.", "Some polarisation reaches 1 per μm at 2.02 eV, and at 2.10 eV all of them do, a spread of 0.08 eV. By axis, it is first reached at 2.03 eV across c and 2.05 eV along c.", "Up to 9 eV, the mean ε₂, smoothed by 0.1 eV, has 5 peaks, of which the lowest in energy and the most prominent are 1.6 at 2.2 eV, 2.8 at 5.9 eV, 5.5 at 6.8 eV and 2.0 at 7.5 eV.", "Light of 589 nm lies above the direct gap, so the index there is the real part of a complex one, which we haven't tested and which can change fast with the wavelength. The mean index doesn't rise from 656 nm to 486, where it is 1.76 and 1.51, so it has no Abbe number.", "Sunlight (AM1.5G) offers 14.7 mA/cm² above the band gap of 2.00 eV, of which a film 500 nm thick on a mirror, with no reflection at its front, absorbs 5.2. With only the radiative loss of a perfect absorber with that gap, a film's efficiency would be 8.0%. That is as uncertain as the absorption near the edge.", "The shift exceeds the gap that it corrects, so the strength of the absorption near the edge is uncertain. Where that absorption is strong, the index is uncertain too, even at long wavelengths. In a magnet one shift for all transitions is crude, and those within an ion's own shell, which colour many such crystals, are missing. Its magnetic order, with its orbitals, has less symmetry than the given structure, and so adds to any difference between polarisations. Domains, or warmth, would average that part out.", "The order of its spins splits polarisations that the given structure makes alike, so the spread of the onsets is unsure, and the birefringence may owe something to that order.", "The remaining notes are on the crystal's structure and ground state.", "The magnetic order is undecided, since the lowest states are too close to rank with confidence.", "A distortion to a lower symmetry strains the crystal by up to 2.4% and shifts atoms by up to 0.03 Å, which is averaged out in the structure that is given.", "Without a U, the gap in r²SCAN of a compound with moments on an open d shell can be several times too narrow."]}, "run_times": {"this_property": ["HSE06 single point with band energies (8 atoms, 54 k-points, bands at 5 k-points, spin-polarised): 33 s on 16 vCPUs (Intel Xeon).", "r²SCAN single point with independent-particle optics (8 atoms, 324 k-points, 67 bands, k·p interpolation between the k-points, spin-polarised): 39 s on 16 vCPUs (Intel Xeon).", "r²SCAN single point with independent-particle optics (8 atoms, 324 k-points, 1 k-point for the optics, 16 empty bands, spin-polarised): 32 s on 16 vCPUs (Intel Xeon).", "Together these used 28 vCPU-minutes."]}}